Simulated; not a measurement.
{"formula": "CaBi2PdO6", "space_group": "R3", "property": "infrared spectrum", "method": {"name": "r²SCAN, from the harmonic vibrations at Γ and the Born charges", "program": "dft", "known_error": "In our tests of r²SCAN on 200 measured infrared and Raman lines of 41 crystals, half of the frequencies were within 1.6% and nine in ten within 7%, soft ones worst, but no intensity was compared with a measurement."}, "notes": ["By symmetry, the optical modes are 9A + 9E, seen in both Raman and infrared spectra.", "Only a few kinds of bond are examined in naming a mode's motion, so it may also stretch others.", "The lines are at their harmonic, transverse frequencies. Stability away from Γ wasn't calculated. Intensities are areas, averaged over directions and for a mole of the formula as it's written. A relative one has the largest as 100. Brackets give the direction of the field that is absorbed. Only the main shares of the kinetic energy are given.", "r²SCAN can greatly overstate the polar distortion of a salt of Pb or Bi, and the frequencies and the static permittivity may then be well off.", "The values leave out spin–orbit coupling.", "The remaining notes are on the crystal's structure and ground state.", "In our tests on compounds of Rh, Ir, Pd, Pt or Au with oxygen or a halogen, the gap in r²SCAN was typically 30 to 50% narrower than HSE06's, which may itself be too wide."], "structure": {"cell": {"a": 5.8, "c": 14.47}, "sites": [["Ca", "3a", 0, 0, 0], ["Bi", "3a", 0, 0, 0.2189], ["Bi", "3a", 0, 0, 0.7254], ["Pd", "3a", 0, 0, 0.5151], ["O", "9b", 0.0062, 0.4121, 0.7779], ["O", "9b", 0.0457, 0.7636, 0.602]], "relaxed_in": "r²SCAN", "starting_structure": "a calculated one from the Alexandria database"}, "values": {"infrared_active_lines": 18, "strongest_line_cm-1": 477, "its_intensity_km_per_mol": 1307, "total_intensity_km_per_mol": 8472, "highest_polar_longitudinal_frequency_cm-1": 650, "lines": [{"frequency_cm-1": 66, "symmetry": "E (⊥ c)", "relative_intensity": 52, "raman_active": true, "kinetic_energy": "Bi 75%"}, {"frequency_cm-1": 107, "symmetry": "A (∥ c)", "relative_intensity": 0, "raman_active": true, "kinetic_energy": "Bi 93%"}, {"frequency_cm-1": 135, "symmetry": "E (⊥ c)", "relative_intensity": 64, "raman_active": true, "kinetic_energy": "Bi 56%, O 20%, Pd 19%"}, {"frequency_cm-1": 141, "symmetry": "A (∥ c)", "relative_intensity": 51, "raman_active": true, "kinetic_energy": "O 34%, Bi 32%, Pd 28%", "motion": "stretches Bi–O"}, {"frequency_cm-1": 227, "symmetry": "E (⊥ c)", "relative_intensity": 13, "raman_active": true, "kinetic_energy": "O 89%", "motion": "turns PdO₆ groups"}, {"frequency_cm-1": 235, "symmetry": "A (∥ c)", "relative_intensity": 2, "raman_active": true, "kinetic_energy": "O 88%", "motion": "turns PdO₆ groups"}, {"frequency_cm-1": 256, "symmetry": "A (∥ c)", "relative_intensity": 35, "raman_active": true, "kinetic_energy": "Ca 57%, O 37%"}, {"frequency_cm-1": 258, "symmetry": "E (⊥ c)", "relative_intensity": 71, "raman_active": true, "kinetic_energy": "Ca 61%, O 34%"}, {"frequency_cm-1": 273, "symmetry": "A (∥ c)", "relative_intensity": 7, "raman_active": true, "kinetic_energy": "O 76%, Ca 21%", "motion": "bends PdO₆ groups"}, {"frequency_cm-1": 287, "symmetry": "E (⊥ c)", "relative_intensity": 4, "raman_active": true, "kinetic_energy": "O 81%", "motion": "bends PdO₆ groups"}, {"frequency_cm-1": 357, "symmetry": "E (⊥ c)", "relative_intensity": 60, "raman_active": true, "kinetic_energy": "O 77%, Pd 20%", "motion": "bends PdO₆ groups"}, {"frequency_cm-1": 373, "symmetry": "A (∥ c)", "relative_intensity": 27, "raman_active": true, "kinetic_energy": "O 69%, Pd 25%", "motion": "bends PdO₆ groups"}, {"frequency_cm-1": 374, "symmetry": "E (⊥ c)", "relative_intensity": 17, "raman_active": true, "kinetic_energy": "O 86%", "motion": "bends PdO₆ groups"}, {"frequency_cm-1": 448, "symmetry": "A (∥ c)", "relative_intensity": 14, "raman_active": true, "kinetic_energy": "O 96%", "motion": "bends PdO₆ groups"}, {"frequency_cm-1": 477, "symmetry": "E (⊥ c)", "relative_intensity": 100, "raman_active": true, "kinetic_energy": "O 91%", "motion": "stretches Pd–O antisymmetrically"}, {"frequency_cm-1": 518, "symmetry": "A (∥ c)", "relative_intensity": 57, "raman_active": true, "kinetic_energy": "O 85%", "motion": "stretches Pd–O antisymmetrically"}, {"frequency_cm-1": 610, "symmetry": "E (⊥ c)", "relative_intensity": 69, "raman_active": true, "kinetic_energy": "O 93%", "motion": "stretches Pd–O antisymmetrically"}, {"frequency_cm-1": 640, "symmetry": "A (∥ c)", "relative_intensity": 8, "raman_active": true, "kinetic_energy": "O 98%", "motion": "stretches Pd–O"}]}, "ground_state": {"method": "r²SCAN", "program": "dft", "energy_above_hull_meV_per_atom": 58, "magnetic_order": "none"}, "notes_on_the_results": {"notes": ["The Born charges, as means over directions and each element's atoms, are 2.88 for Ca, 4.50 for Bi, 2.54 for Pd and −2.40 for O. A line's dipole needn't follow from the mean Born charges, since their principal values run from 3.14 to 5.35 for Bi and from −3.25 to −1.22 for O."]}, "run_times": {"this_property": ["r²SCAN DFPT Γ-point phonons, permittivity and Born charges with their ground state (10 atoms, 5×5×5 k-mesh, further k-points of its own for the field's response): 28 s on 16 vCPUs (AMD EPYC)."]}}